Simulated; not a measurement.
{"compound": "Mg2(hmds)2(C4H9)2", "formula": "C20H54Mg2N2Si4", "g_per_mol": 483.6, "ligands_with_charges_guessed_from_their_bond_lengths": {"hmds": "C[Si](C)(C)[N-][Si](C)(C)C, bound by 1 N to 2 metal atoms", "C4H9": "[CH2-]CCC, bound by 1 C"}, "crystal": "The start is a measured structure (at 123 K, Kennedy et al., 2010, doi:10.1039/c0dt00693a; COD 7026769). As it's used here, it's in C2/c and is made of molecules, with 2 C20H54Mg2N2Si4 in a primitive cell.", "method": "Plane-wave PAW DFT in VASP 6.6.1, at 520 eV, without spin–orbit coupling. rev-vdW-DF2 relaxed the crystal, with its cell and in its starting symmetry unless a mode at Γ proved clearly unstable, and the free molecule. r²SCAN-D4, r²SCAN+rVV10 and, in all but the dearest crystals, PBE0-D4 are single points on those structures. The compound is taken to stay this crystal and to evaporate whole: melting, other crystal forms, the loss of a ligand and decomposition weren't calculated, so a value doesn't show that it can be sublimed. Each molecule is in a cube that keeps it over 9 Å from its images, with a dipole correction. The crystal's k-mesh is 2×2×1 for its energies, in a primitive cell of 9.8×9.8×16.9 Å, and repeats over at least 10.5 Å for its relaxation. PBE0's exact exchange is cut off at 7 Å in both phases. No other size of molecule was tried in the vapour. Its vibrations weren't calculated, so it has no vapour pressure, and the crystal's stability is untested.", "known_errors": ["In a check against measurements, rev-vdW-DF2 met our marks for enthalpies and temperatures, but missed our mark for changes between like compounds. They're mostly halides, carbonyls, cyclopentadienyls and β-diketonates, with no amide or alkoxide. Some vibrations, single points and gases' shapes were redone after its first scores.", "On 69 measured crystals the enthalpy's mean error was 13% in rev-vdW-DF2, 13% in r²SCAN-D4, 19% in r²SCAN+rVV10 and 11% in PBE0-D4, with biases of +8%, +3%, +17% and +3%. Part of that is the measurements', as two of one compound differ by 13% on average, in the 39 that have several. In rev-vdW-DF2 the change between 92 like pairs was off by 14 kJ/mol (81% of its mean size), with the right sign in 40 of the 53 changes of 10 kJ/mol or more.", "On 29, the kelvins at which a measured pressure is reached were off by 8%, 12%, 8% and 12%, in that order of methods, and the pressures by a mean 1.0, 1.6, 1.0 and 1.7 powers of ten. For the 16 metal-organics, hypothetical packings included, log10 of the calculated pressure over the measured one averaged +1.2, +1.9, +0.1 and +2.4, and 9 M(acac)3's entropies of sublimation were 12 to 20% too high, which r²SCAN+rVV10's high enthalpies offset.", "Hypothetical packings were off by 24% in 25 enthalpies and 15% in 6 temperatures, in rev-vdW-DF2. The worst temperature, ZrBr4's, was off by -44%.", "A second DFT program, our DFT code, repeated 44 early crystals' static energies on the same structures. It differed by a mean 1.5% in r²SCAN+rVV10, but was always lower in rev-vdW-DF2: by 4 to 7% for compounds with carbon, and by up to 18% for halides.", "In small crystals, 680 eV (six tested) or finer grids (five) moved the static energies by 0.6% at most. Another 3 Å on the least vacuum and the mesh's least repeat (eleven) moved them by up to 0.3%, or 2% in SbI3. A larger cell for the vibrations moved six crystals' entropies by up to 1.6%, and their lowest optical modes by up to 7%, but in 39 whose first cell had forces of over 0.04 eV/Å it moved the entropy by up to 6%, and in 17 of those a low mode by 10 to 58%. ", "For a random 30 early molecules of over 35 atoms, a longer search of the gas's shapes, from another seed, gained at most 0.6 kJ/mol (0.3% of the static energy). "], "spin": {"net_unpaired_electrons": "0", "about": "No other spin of the crystal's own molecule was calculated. The monomer's spin was chosen separately."}, "sublimation": [{"change": "Mg2(hmds)2(C4H9)2, crystal → Mg2(hmds)2(C4H9)2, gas", "static_energy_kJ_per_mol": {"rev-vdW-DF2": 154.1, "r²SCAN-D4": 131.9, "r²SCAN+rVV10": 151.5, "PBE0-D4": 127.2, "range": "26.9 kJ/mol, 19% of their mean size"}, "enthalpy_at_298_K_kJ_per_mol_guessed_as_2RT_less": {"rev-vdW-DF2": 149.1, "r²SCAN-D4": 126.9, "r²SCAN+rVV10": 146.5, "PBE0-D4": 122.3, "range": "26.8 kJ/mol, 20% of their mean size"}}, {"change": "1/2 Mg2(hmds)2(C4H9)2, crystal → MgC10H27NSi2 (the monomer), gas", "static_energy_kJ_per_mol": {"rev-vdW-DF2": 173.6, "r²SCAN-D4": 170.2, "r²SCAN+rVV10": 181.8, "PBE0-D4": 168.8, "range": "13.0 kJ/mol, 7% of their mean size"}, "enthalpy_at_298_K_kJ_per_mol_guessed_as_2RT_less": {"rev-vdW-DF2": 168.6, "r²SCAN-D4": 165.2, "r²SCAN+rVV10": 176.8, "PBE0-D4": 163.8, "range": "13.0 kJ/mol, 8% of their mean size"}}], "parts_of_the_first_static_energy_kJ_per_mol": {"parting_the_rigid_molecules_in_rev-vdW-DF2": 171.6, "their_relaxing_in_the_gas_in_rev-vdW-DF2": -17.6, "the_D4_term_of_r²SCAN-D4": 97.0, "the_D4_term_of_PBE0-D4": 151.1}, "in_rev-vdW-DF2": {"mean_bonds_Å": {"measured": {"Mg–C": 2.109, "Mg–N": 2.11, "Mg to Mg (bridged, and perhaps no bond)": 2.9}, "relaxed_crystal": {"Mg–C": 2.124, "Mg–N": 2.114, "Mg to Mg (bridged, and perhaps no bond)": 2.914}, "gas": {"Mg–C": 2.128, "Mg–N": 2.122, "Mg to Mg (bridged, and perhaps no bond)": 2.922}}, "crystal": {"density_g_per_cm3": 1.066, "short_contacts_between_molecules_Å": {"H···H": 2.2, "C···H": 2.91, "Si···H": 3.47}, "space_group": "C2/c", "hall_symbol": "-C 2yc", "cell_Å_and_degrees": [16.239, 10.993, 16.88, 90.0, 90.573, 90.0], "fractional_sites": "Si 0.5477 0.1978 0.6716; Si 0.5708 0.7597 0.6933; Mg 0.5676 0.9823 0.8074; N 0.5000 0.1220 0.7500; N 0.5000 0.8432 0.7500; C 0.7953 0.9394 0.0270; C 0.7843 0.0547 0.9774; C 0.6983 0.0682 0.9391; C 0.6758 0.9690 0.8787; C 0.5359 0.0986 0.5800; C 0.4996 0.3470 0.6418; C 0.6594 0.2249 0.6960; C 0.6160 0.6262 0.7488; C 0.6638 0.8569 0.6700; C 0.5210 0.7088 0.5973; H 0.8575 0.9348 0.0536; H 0.7864 0.8567 0.9909; H 0.7506 0.9362 0.0757; H 0.8306 0.0549 0.9297; H 0.7978 0.1353 0.0148; H 0.6522 0.0714 0.9871; H 0.6952 0.1591 0.9105; H 0.6744 0.8790 0.9085; H 0.7275 0.9616 0.8362; H 0.4755 0.1144 0.5512; H 0.5431 0.9995 0.5885; H 0.5833 0.1239 0.5366; H 0.5130 0.4199 0.6846; H 0.4321 0.3399 0.6342; H 0.5253 0.3755 0.5843; H 0.6644 0.2857 0.7479; H 0.6921 0.2690 0.6467; H 0.6927 0.1403 0.7110; H 0.0703 0.0585 0.7675; H 0.6489 0.6580 0.8024; H 0.1612 0.0791 0.7111; H 0.7028 0.8046 0.6288; H 0.7017 0.8744 0.7233; H 0.6510 0.9445 0.6410; H 0.5669 0.6952 0.5505; H 0.4758 0.7762 0.5756; H 0.4877 0.6223 0.6050"}, "gas": {"Mg2(hmds)2(C4H9)2": {"search": "The learned potential OrbMol-v2 relaxed 72 shaken starts, with any groups turned, and no other isomer tried. DFT relaxed the shape that it has in the crystal's start, and the potential's lowest. The second ended lower, by 8.6 kJ/mol.", "ligand_atoms_at_bonding_distance": "Mg has 1 C and 2 N (×2)", "dipole_D": 0.42, "structure_Å": "Si 0.442 0.586 2.696; Si -1.040 -1.946 1.943; Si 1.461 1.323 -1.968; Si -1.045 -0.210 -2.720; Mg 0.990 -1.083 -0.218; Mg -1.158 0.864 0.150; N -0.166 -0.499 1.455; N 0.074 0.357 -1.489; C 4.309 -3.389 2.569; C -3.265 4.748 -2.185; C 3.180 -3.229 1.552; C -2.629 3.902 -1.083; C 3.640 -2.697 0.193; C -3.563 2.841 -0.503; C 2.480 -2.487 -0.792; C -2.905 1.996 0.598; C 0.664 2.320 1.951; C -0.775 0.848 4.112; C 2.106 0.036 3.381; C -0.871 -3.252 0.578; C -0.366 -2.776 3.495; C -2.873 -1.597 2.194; C 2.190 0.845 -3.638; C 2.883 1.018 -0.737; C 1.083 3.166 -1.996; C -1.534 1.136 -3.944; C -2.656 -0.743 -1.875; C -0.375 -1.709 -3.643; H 3.942 -3.774 3.533; H 4.804 -2.423 2.761; H 5.077 -4.087 2.200; H -2.561 5.494 -2.587; H -3.600 4.117 -3.025; H -4.148 5.289 -1.809; H 2.413 -2.543 1.960; H 2.669 -4.199 1.404; H -2.277 4.558 -0.264; H -1.724 3.403 -1.476; H 4.181 -1.743 0.361; H 4.404 -3.396 -0.207; H -4.479 3.351 -0.138; H -3.909 2.193 -1.334; H 2.012 -3.469 -1.006; H 2.881 -2.151 -1.770; H -3.644 1.272 0.996; H -2.680 2.659 1.460; H -0.293 2.791 1.662; H 1.354 2.379 1.097; H 1.087 2.967 2.739; H -0.989 -0.063 4.690; H -1.732 1.241 3.731; H -0.367 1.595 4.812; H 2.489 0.778 4.102; H 2.865 -0.079 2.590; H 2.028 -0.930 3.905; H 0.121 -3.730 0.582; H -1.065 -2.895 -0.448; H -1.615 -4.046 0.766; H -0.453 -2.158 4.401; H 0.692 -3.058 3.374; H -0.934 -3.704 3.677; H -3.359 -1.230 1.276; H -3.039 -0.840 2.977; H -3.397 -2.518 2.500; H 3.097 1.447 -3.816; H 1.510 1.019 -4.485; H 2.491 -0.215 -3.651; H 3.548 1.900 -0.743; H 3.491 0.151 -1.036; H 2.598 0.876 0.321; H 1.994 3.732 -2.255; H 0.723 3.544 -1.025; H 0.316 3.405 -2.750; H -0.685 1.522 -4.528; H -2.000 1.989 -3.423; H -2.274 0.741 -4.660; H -3.334 -1.134 -2.653; H -3.191 0.091 -1.388; H -2.534 -1.551 -1.136; H -1.146 -2.123 -4.314; H -0.070 -2.512 -2.951; H 0.502 -1.456 -4.257"}, "MgC10H27NSi2 (the monomer)": {"search": "The learned potential OrbMol-v2 relaxed 56 shaken starts, with its groups turned and its ligands swung about the metal. DFT relaxed the shape that it has in the crystal's start, and the potential's lowest. The second ended lower, by 5.5 kJ/mol.", "net_unpaired_electrons": 0, "ligand_atoms_at_bonding_distance": "Mg has 1 C and 1 N", "dipole_D": 0.65, "structure_Å": "Si 2.076 1.128 -0.144; Si -0.173 -0.202 -1.867; Mg -0.679 0.547 1.089; N 0.507 0.501 -0.453; C -2.889 -3.403 2.340; C -2.082 0.436 2.656; C -2.067 -2.119 2.444; C -2.916 -0.850 2.546; C 2.132 1.527 1.714; C 2.436 2.725 -1.079; C 3.460 -0.096 -0.521; C -0.005 0.891 -3.394; C -2.022 -0.456 -1.519; C 0.562 -1.891 -2.271; H -3.529 -3.531 3.227; H -2.248 -4.293 2.258; H -3.548 -3.379 1.457; H -1.542 0.450 3.622; H -2.737 1.324 2.668; H -1.400 -2.047 1.556; H -1.392 -2.174 3.318; H -3.580 -0.800 1.662; H -3.593 -0.964 3.418; H 3.105 1.960 1.998; H 1.997 0.627 2.341; H 1.371 2.273 2.012; H 3.422 3.137 -0.807; H 1.676 3.493 -0.861; H 2.434 2.558 -2.168; H 3.509 -0.316 -1.600; H 3.305 -1.051 0.006; H 4.442 0.305 -0.221; H 1.053 1.016 -3.677; H -0.422 1.895 -3.216; H -0.528 0.452 -4.259; H -2.526 -0.915 -2.386; H -2.544 0.497 -1.319; H -2.205 -1.135 -0.666; H 0.066 -2.349 -3.143; H 0.455 -2.584 -1.420; H 1.637 -1.815 -2.501"}}}, "run_times": ["r²SCAN single point on a molecule, to choose its spin, in VASP (82 atoms): 59 s on 32 vCPUs (AMD EPYC).", "rev-vdW-DF2 relaxation of a crystal and its cell in VASP (164 atoms): 1,848 s on 16 vCPUs (AMD EPYC).", "single points on a crystal, up to r²SCAN+rVV10, in VASP (164 atoms): 519 s on 16 vCPUs (Intel Xeon).", "single points on a crystal, up to PBE0, in VASP (164 atoms): 2,281 s on 16 vCPUs (Intel Xeon).", "rev-vdW-DF2 single point on a molecule in its crystal's shape, in VASP (82 atoms): 206 s on 32 vCPUs (AMD EPYC).", "a search of a molecule's shapes, with the learned potential OrbMol-v2, 3 runs (41 to 82 atoms): 188 to 510 s each on 8 vCPUs (AMD EPYC, Intel Xeon).", "rev-vdW-DF2 relaxation of a molecule in VASP, 2 runs (82 atoms): 996 to 1,147 s each on 32 vCPUs (AMD EPYC, Intel Xeon).", "single points on a molecule, up to r²SCAN+rVV10, in VASP (82 atoms): 430 s on 32 vCPUs (AMD EPYC).", "single points on a molecule, up to PBE0, in VASP (82 atoms): 287 s on 32 vCPUs (Intel Xeon).", "r²SCAN single point on a molecule, to choose its spin, in VASP (41 atoms): 50 s on 16 vCPUs (Intel Xeon).", "rev-vdW-DF2 relaxation of a molecule in VASP, 2 runs (41 atoms): 608 to 1,111 s each on 16 vCPUs (AMD EPYC, Intel Xeon).", "single points on a molecule, up to r²SCAN+rVV10, in VASP (41 atoms): 346 s on 16 vCPUs (AMD EPYC).", "single points on a molecule, up to PBE0, in VASP (41 atoms): 209 s on 16 vCPUs (AMD EPYC)."]}